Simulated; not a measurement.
{"formula": "Hf3ZrAg2", "space_group": "P4mm", "property": "plasma frequency and Fermi velocity", "method": {"name": "r²SCAN", "program": "The DFT code and BoltzTraP2 26.3.1", "known_error": "In our tests on 28 metals, its plasma frequencies missed the measured ones by 13% in the median and were mostly too high, most of all in the magnets Fe and FeSn, at 1.7 and 2.6 times the measured."}, "notes": ["BoltzTraP2 interpolated the bands from 396 irreducible k-points. The sums over the Fermi surface are at 300 K, without spin–orbit coupling. The plasma frequency is Drude's, unscreened. All electrons are taken to have one mean free path λ, which isn't calculated. Correlations that make electrons heavier are left out."], "values": {"plasma_frequency_eV": 3.53, "rms_fermi_velocity_1e5_m_per_s": 4.91, "resistivity_times_mean_free_path_1e-16_ohm_m2": 21.0, "lowest_plasma_frequency_eV": 3.28, "highest_plasma_frequency_eV": 3.65, "resistivity_times_mean_free_path_along_best_axis_1e-16_ohm_m2": 19.4, "resistivity_times_mean_free_path_along_worst_axis_1e-16_ohm_m2": 25.1}, "structure": {"cell": {"a": 3.222, "c": 11.944}, "sites": [["Hf", "1a", 0, 0, 0], ["Hf", "1a", 0, 0, 0.3256], ["Hf", "1b", 0.5, 0.5, 0.4955], ["Zr", "1b", 0.5, 0.5, 0.8261], ["Ag", "1a", 0, 0, 0.6559], ["Ag", "1b", 0.5, 0.5, 0.162]], "relaxed_in": "r²SCAN", "starting_structure": "a calculated one from the Open Quantum Materials Database"}, "ground_state": {"method": "r²SCAN", "program": "dft", "energy_above_hull_meV_per_atom": 0, "magnetic_order": "none"}, "notes_on_the_results": {"notes": ["The plasma frequency is 3.65 eV in the ab plane and 3.28 along c, with a root mean square of 3.53. On their own k-mesh, these sums have 0.41 states per eV and atom at the Fermi level.", "The resistivity times λ is 19.4 × 10⁻¹⁶ Ω m² in the ab plane and 25.1 along c, with a harmonic mean of 21.0."]}, "run_times": {"this_property": ["r²SCAN single point with band energies, 2 runs (6 atoms, 392 k-points): 16 s (bands at 72 k-points) and 22 s (bands at 168 k-points) on 4 vCPUs (AMD EPYC).", "r²SCAN single point with band energies, 3 runs (6 atoms, 392 k-points): from 16 s (bands at 320 k-points) to 18 s (bands at 396 k-points) on 16 vCPUs (AMD EPYC), summing to 52 s.", "BoltzTraP2, band interpolation and Boltzmann transport, 3 runs (6 atoms): from 4 s (5 bands, 396 irreducible k-points) to 7 s (6 bands, 168 irreducible k-points) on 4 vCPUs (AMD EPYC), summing to 18 s.", "Together these used 18 vCPU-minutes."]}}